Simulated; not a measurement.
{"material": "amorphous Ge₁₇Se₈₃", "family": "selector and phase-change alloys", "design": {"base": "Se", "second": "Ge", "second_percent": 17, "third": null, "third_percent": 0, "fourth": null, "fourth_percent": 0}, "nominal_atomic_percent": {"Ge": 17.0, "Se": 83.0}, "method": "One cell of this glass, which learned potentials quenched from the melt and DFT then relaxed. One cell's values scatter about the glass's. The melts were cooled under a load, which was chosen to bring six trial glasses near their measured densities. So fast a quench leaves more disorder than a real glass has, and the composition may really crystallise or unmix. VASP then calculated the cells in r²SCAN+rVV10 at one k-point, without spin. A cell counts as relaxed if no force is over 0.15 eV/Å. A learned potential proposes how the ions follow a strain or a field, and directions in which it slides are pinned. That can leave one cell's modulus a fifth too high. The moduli are Voigt's averages, an upper bound. Neighbours are counted within 0.4 Å of the sum of their covalent radii but not across four-membered rings, and their means are over the atoms. The mean bond length averages each kind of bond's median. The formation energy is from the elements' crystals and molecules, whose runs had their own cutoff and k-meshes, with no correction. The electrons' responses are plain r²SCAN's. The spectrum is of independent electrons on a finer mesh, with the empty bands raised by HSE06's shift. Tauc's line is fitted where α is 100,000 to 400,000 per cm. The index is at 1550 nm, from that spectrum alone. The index leaves out the defects' absorption, below the Tauc gap or under 0.25 eV in r²SCAN. A nearly gapless cell's index can be a fifth from the others'.", "check_against_measurements": {"summary": "Against measurements on chalcogenide films and glasses, this method's mean error, and its root-mean-square error in a change, were: density 3% low and 4% (32 cases, and 1 with no value); Young's modulus 14% low and 20% (32 cases); index 7% high and 11% (18 cases); dielectric constant κ 4% high and 24% (8 cases, and 2 with no value); Tauc gap 22% low and 29% (27 cases). Over amorphous materials of all sorts, they were 1% high and 2% for 50 bond lengths, and 1% high and 13% for 53 coordination numbers. Between like materials the Tauc gap did no better than predicting no change. There were too few cases to judge dielectric constant κ. No formation energy or thermal conductivity was compared.", "properties": {"density": {"bar": "met", "least_change_taken_as_resolved": "10%"}, "Young's modulus": {"bar": "missed, with an error in a change of 20%, against a bar of 13% and 44% for predicting no change", "least_change_taken_as_resolved": "22%"}, "refractive index": {"bar": "missed, with an error in a change of 11%, against a bar of 3.5% and 22% for predicting no change", "least_change_taken_as_resolved": "13%"}, "mean bond length": {"bar": "missed, with an error in a change of 2.7% among films, against a bar of 2% and 22% for predicting no change", "least_change_taken_as_resolved": "4%"}, "mean coordination number": {"bar": "missed, with an error in a change of 13% (15% among films), against a bar of 10% and 69% for predicting no change", "least_change_taken_as_resolved": "17%"}}, "failed": {"Tauc gap, between like materials": "an error in a change of 29%, against a bar of 9% and 24% for predicting no change"}}, "atoms_in_the_cell": {"Ge": 17, "Se": 83}, "density_g_per_cm3": 4.153, "youngs_modulus_gpa": 12.093, "mean_coordination": 2.34, "mean_bond_length_angstrom": 2.372, "formation_energy_ev_per_atom": -0.068, "bulk_modulus_gpa": 10.755, "shear_modulus_gpa": 4.606, "failures": [], "structure_from_the_learned_potential": {"cubic_cell_side_angstrom": 14.513, "positions_angstrom": {"Ge": [[1.222, 10.677, 13.014], [13.18, 3.876, 8.88], [13.319, 9.922, 11.415], [12.172, 7.239, 9.324], [4.303, 9.078, 13.649], [3.921, 2.332, 6.703], [7.321, 2.553, 12.866], [10.211, 0.761, 12.301], [6.663, 5.858, 12.317], [7.179, 3.405, 6.345], [11.322, 7.082, 2.603], [13.282, 1.574, 3.483], [10.341, 4.653, 6.975], [0.717, 2.704, 0.746], [4.49, 5.899, 6.199], [2.175, 14.272, 8.353], [7.694, 9.41, 13.2]], "Se": [[0.622, 2.624, 9.228], [8.911, 8.679, 7.11], [13.207, 1.44, 1.081], [10.877, 6.021, 14.102], [2.432, 0.598, 6.14], [8.815, 10.354, 8.771], [0.363, 13.947, 13.894], [6.253, 5.2, 7.622], [10.181, 5.961, 8.998], [0.13, 5.614, 13.663], [3.919, 0.606, 9.737], [8.098, 12.978, 4.788], [1.027, 3.531, 13.042], [10.123, 11.646, 12.301], [4.868, 11.439, 4.365], [9.08, 2.749, 7.562], [2.468, 11.947, 8.602], [11.316, 3.242, 10.235], [14.108, 6.89, 4.64], [4.259, 13.411, 14.084], [13.132, 7.822, 1.229], [13.458, 10.606, 13.659], [4.89, 11.927, 8.525], [3.73, 1.194, 13.867], [14.161, 5.962, 9.496], [9.33, 5.764, 5.087], [9.252, 8.237, 2.21], [1.686, 12.876, 12.234], [10.01, 12.176, 7.887], [13.946, 14.188, 4.777], [4.487, 13.445, 3.224], [6.83, 11.271, 12.009], [2.931, 7.051, 7.579], [3.662, 8.04, 3.25], [8.308, 13.557, 7.083], [7.836, 4.157, 4.216], [12.267, 1.291, 11.295], [11.678, 8.206, 11.421], [9.464, 10.148, 3.588], [5.47, 7.261, 4.505], [4.538, 8.218, 8.813], [5.831, 13.526, 1.299], [8.044, 0.536, 3.637], [11.134, 2.307, 4.16], [11.901, 7.611, 4.865], [7.381, 4.031, 10.997], [5.816, 3.372, 14.496], [1.221, 13.418, 1.492], [6.243, 9.043, 0.505], [12.332, 12.097, 2.33], [8.018, 7.661, 11.603], [4.76, 10.19, 11.583], [4.387, 5.941, 11.603], [7.884, 9.727, 5.269], [8.574, 0.372, 10.623], [9.991, 1.036, 2.508], [2.96, 10.029, 4.286], [1.077, 9.279, 11.086], [12.585, 4.061, 6.561], [2.558, 10.072, 0.381], [0.368, 4.574, 2.155], [3.328, 6.921, 13.426], [3.308, 4.093, 5.245], [12.476, 11.745, 10.114], [12.111, 12.784, 4.589], [6.792, 0.341, 12.164], [2.828, 1.782, 1.452], [0.528, 3.071, 4.011], [4.104, 2.843, 9.026], [10.648, 4.979, 1.729], [9.821, 10.049, 14.056], [0.001, 0.32, 9.123], [0.061, 11.484, 2.247], [14.435, 9.65, 7.648], [10.493, 13.467, 13.785], [5.187, 9.97, 7.333], [12.237, 8.865, 7.575], [9.532, 2.502, 13.738], [0.107, 8.471, 2.961], [6.962, 5.45, 0.114], [12.464, 4.762, 13.049], [5.973, 1.415, 6.021], [13.908, 11.887, 8.221]]}}, "structure_relaxed_by_dft": {"cubic_cell_side_angstrom": 14.604, "positions_angstrom": {"Ge": [[1.163, 10.703, 13.161], [13.215, 3.859, 8.91], [13.391, 9.983, 11.473], [12.245, 7.291, 9.325], [4.329, 9.237, 13.729], [3.932, 2.379, 6.809], [7.399, 2.66, 13.026], [10.224, 0.756, 12.356], [6.631, 5.969, 12.458], [7.176, 3.51, 6.347], [11.513, 7.185, 2.548], [13.273, 1.589, 3.476], [10.396, 4.707, 6.955], [0.702, 2.6, 0.778], [4.44, 5.969, 6.399], [2.291, 14.363, 8.491], [7.744, 9.518, 13.274]], "Se": [[0.615, 2.669, 9.329], [8.983, 8.731, 6.932], [13.199, 1.425, 1.099], [11.057, 6.114, 14.145], [2.452, 0.612, 6.275], [8.855, 10.378, 8.646], [0.307, 13.95, 14.038], [6.295, 5.263, 7.705], [10.236, 6.049, 8.961], [0.177, 5.373, 13.494], [4.084, 0.577, 9.819], [8.241, 13.024, 4.757], [0.999, 3.228, 13.102], [10.202, 11.754, 12.343], [4.851, 11.648, 4.513], [9.078, 2.854, 7.583], [2.594, 12.028, 8.749], [11.317, 3.219, 10.217], [14.197, 6.764, 4.663], [4.192, 13.401, 14.248], [13.44, 7.724, 1.244], [13.469, 10.668, 13.73], [5.027, 11.999, 8.576], [3.788, 1.121, 14.048], [14.191, 5.955, 9.536], [9.426, 5.812, 5.035], [9.458, 8.375, 2.135], [1.659, 12.893, 12.371], [10.08, 12.235, 7.92], [13.929, 14.293, 4.791], [4.559, 13.576, 3.241], [6.895, 11.394, 12.098], [2.973, 7.151, 7.844], [3.817, 8.212, 3.373], [8.401, 13.611, 7.063], [7.889, 4.217, 4.22], [12.237, 1.22, 11.213], [11.738, 8.278, 11.419], [9.548, 10.296, 3.523], [5.491, 7.373, 4.786], [4.714, 8.272, 8.941], [5.87, 13.428, 1.28], [8.086, 0.469, 3.582], [11.135, 2.362, 4.154], [12.022, 7.664, 4.831], [7.385, 4.135, 11.153], [5.916, 3.425, 0.102], [1.123, 13.42, 1.556], [6.274, 9.085, 0.483], [12.303, 12.168, 2.328], [8.072, 7.717, 11.742], [4.84, 10.309, 11.653], [4.39, 6.111, 11.646], [7.899, 9.728, 5.095], [8.508, 0.331, 10.765], [9.974, 1.173, 2.445], [2.997, 10.188, 4.355], [1.059, 9.284, 11.231], [12.647, 4.053, 6.588], [2.549, 10.15, 0.429], [0.347, 4.525, 2.118], [3.276, 7.133, 13.426], [3.193, 4.19, 5.461], [12.587, 11.771, 10.076], [12.065, 12.926, 4.577], [6.79, 0.459, 12.378], [2.81, 1.676, 1.53], [0.492, 3.043, 3.977], [4.129, 2.831, 9.144], [10.77, 5.099, 1.7], [9.891, 10.165, 14.106], [0.158, 0.328, 9.406], [14.521, 11.488, 2.247], [14.597, 9.656, 7.716], [10.626, 13.559, 13.834], [5.246, 10.025, 7.394], [12.396, 8.941, 7.591], [9.675, 2.597, 13.738], [0.274, 8.301, 3.042], [6.878, 5.591, 0.18], [12.503, 4.784, 12.968], [5.973, 1.512, 6.008], [14.162, 11.943, 8.336]]}}, "run_times": ["melt and quench on a learned NEP in LAMMPS, and an anneal on PET-MAD-S 1.6, 6 runs (100 atoms): 714 to 1,225 s each on 4 vCPUs (AMD EPYC, Intel Xeon).", "r²SCAN+rVV10 relaxation in VASP, 6 runs (100 atoms): 388 to 1,290 s each on 16 vCPUs (AMD EPYC, Intel Xeon).", "r²SCAN response to a field in VASP, 4 runs (100 atoms): 1,010 to 2,191 s each on 16 vCPUs (AMD EPYC, Intel Xeon).", "r²SCAN+rVV10 force constants in VASP, 4 runs (100 atoms): 502 to 687 s each on 16 vCPUs (AMD EPYC, Intel Xeon).", "r²SCAN+rVV10 elastic constants in VASP, 6 runs (100 atoms): 728 to 1,919 s each on 16 vCPUs (AMD EPYC, Intel Xeon).", "HSE06 levels in VASP, 4 runs (100 atoms): 165 to 263 s each on 16 vCPUs (AMD EPYC, Intel Xeon).", "r²SCAN optical spectrum in VASP, 4 runs (100 atoms): 446 to 645 s each on 16 vCPUs (AMD EPYC, Intel Xeon)."]}